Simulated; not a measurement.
{"formula": "FeSb(PO4)2", "space_group": "P2_1/m", "property": "infrared spectrum", "method": {"name": "r²SCAN+U+rVV10 (U = 2.5 eV on Fe), from the harmonic vibrations at Γ and the Born charges, with those charges from Berry phases, and with the electronic permittivity in HSE06", "program": "dft", "known_error": "In our tests of r²SCAN on 200 measured infrared and Raman lines of 41 crystals, half of the frequencies were within 1.6% and nine in ten within 7%, soft ones worst, but no intensity was compared with a measurement; none of those tests was on a magnet."}, "notes": ["In our tests HSE06's electronic permittivity was 5% below the measured one in MnO, and 7 to 25% below PBEsol+U's in four oxides.", "By symmetry, the optical modes are 22Ag + 14Bg, seen in Raman spectra alone; and 13Au + 20Bu, seen in infrared spectra alone.", "Only a few kinds of bond are examined in naming a mode's motion, so it may also stretch others.", "The magnetic order has less symmetry than the atoms, and the modes are averaged over its domains, so any splitting that it causes is left out.", "The lines are at their harmonic, transverse frequencies. Stability away from Γ wasn't calculated. Intensities are areas, averaged over directions and for a mole of the formula as it's written. A relative one has the largest as 100, and is null where symmetry forbids the line. Brackets give the direction of the field that is absorbed. Only the main shares of the kinetic energy are given.", "The values leave out spin–orbit coupling.", "The remaining notes are on the crystal's structure and ground state.", "In our tests on oxides, the gap in r²SCAN with a U missed measured ones by 0.5 eV on average, and was about as often too wide as too narrow.", "r²SCAN+U+rVV10 can choose the wrong magnetic order, or give one to a crystal that really has none."], "caution": "Some of these results are doubtful; see the notes after them.", "values": {"infrared_active_lines": 33, "strongest_line_cm-1": 1070, "its_intensity_km_per_mol": 2813, "total_intensity_km_per_mol": 12198, "highest_polar_longitudinal_frequency_cm-1": 1218, "lines": [{"frequency_cm-1": 20, "symmetry": "Bg", "relative_intensity": null, "raman_active": true, "kinetic_energy": "O 88%", "motion": "turns PO₄ groups"}, {"frequency_cm-1": 72, "symmetry": "Ag", "relative_intensity": null, "raman_active": true, "kinetic_energy": "Sb 43%, O 28%, Fe 17%"}, {"frequency_cm-1": 84, "symmetry": "Bg", "relative_intensity": null, "raman_active": true, "kinetic_energy": "Sb 46%, Fe 23%, O 21%"}, {"frequency_cm-1": 97, "symmetry": "Ag", "relative_intensity": null, "raman_active": true, "kinetic_energy": "Sb 73%, O 17%"}, {"frequency_cm-1": 104, "symmetry": "Au (∥ b)", "relative_intensity": 0, "raman_active": false, "kinetic_energy": "Sb 34%, O 34%, Fe 19%"}, {"frequency_cm-1": 117, "symmetry": "Bu (⊥ b)", "relative_intensity": 9, "raman_active": false, "kinetic_energy": "Sb 52%, O 30%"}, {"frequency_cm-1": 120, "symmetry": "Bg", "relative_intensity": null, "raman_active": true, "kinetic_energy": "O 99%", "motion": "turns PO₄ groups"}, {"frequency_cm-1": 133, "symmetry": "Bg", "relative_intensity": null, "raman_active": true, "kinetic_energy": "Fe 44%, O 25%, Sb 22%"}, {"frequency_cm-1": 137, "symmetry": "Ag", "relative_intensity": null, "raman_active": true, "kinetic_energy": "Sb 32%, O 28%, Fe 26%"}, {"frequency_cm-1": 164, "symmetry": "Au (∥ b)", "relative_intensity": 40, "raman_active": false, "kinetic_energy": "Fe 49%, O 33%"}, {"frequency_cm-1": 165, "symmetry": "Bu (⊥ b)", "relative_intensity": 0, "raman_active": false, "kinetic_energy": "Fe 34%, Sb 34%, O 23%"}, {"frequency_cm-1": 181, "symmetry": "Ag", "relative_intensity": null, "raman_active": true, "kinetic_energy": "O 55%, Fe 23%, P 18%"}, {"frequency_cm-1": 184, "symmetry": "Au (∥ b)", "relative_intensity": 4, "raman_active": false, "kinetic_energy": "O 88%", "motion": "turns PO₄ groups"}, {"frequency_cm-1": 192, "symmetry": "Ag", "relative_intensity": null, "raman_active": true, "kinetic_energy": "O 61%, P 24%", "motion": "shifts PO₄ groups"}, {"frequency_cm-1": 193, "symmetry": "Bg", "relative_intensity": null, "raman_active": true, "kinetic_energy": "O 57%, Fe 23%, P 16%", "motion": "shifts PO₄ groups"}, {"frequency_cm-1": 196, "symmetry": "Bu (⊥ b)", "relative_intensity": 0, "raman_active": false, "kinetic_energy": "O 66%, P 16%, Sb 15%"}, {"frequency_cm-1": 200, "symmetry": "Bu (⊥ b)", "relative_intensity": 0, "raman_active": false, "kinetic_energy": "O 69%, P 18%"}, {"frequency_cm-1": 224, "symmetry": "Au (∥ b)", "relative_intensity": 0, "raman_active": false, "kinetic_energy": "O 82%", "motion": "turns PO₄ groups"}, {"frequency_cm-1": 229, "symmetry": "Ag", "relative_intensity": null, "raman_active": true, "kinetic_energy": "O 65%, Fe 21%"}, {"frequency_cm-1": 234, "symmetry": "Bg", "relative_intensity": null, "raman_active": true, "kinetic_energy": "O 79%, P 20%"}, {"frequency_cm-1": 246, "symmetry": "Bu (⊥ b)", "relative_intensity": 10, "raman_active": false, "kinetic_energy": "O 42%, Fe 38%, P 17%"}, {"frequency_cm-1": 258, "symmetry": "Ag", "relative_intensity": null, "raman_active": true, "kinetic_energy": "O 45%, Fe 40%"}, {"frequency_cm-1": 260, "symmetry": "Au (∥ b)", "relative_intensity": 3, "raman_active": false, "kinetic_energy": "O 98%", "motion": "turns PO₄ groups"}, {"frequency_cm-1": 274, "symmetry": "Au (∥ b)", "relative_intensity": 6, "raman_active": false, "kinetic_energy": "O 84%", "motion": "turns PO₄ groups"}, {"frequency_cm-1": 282, "symmetry": "Ag", "relative_intensity": null, "raman_active": true, "kinetic_energy": "O 57%"}, {"frequency_cm-1": 283, "symmetry": "Bg", "relative_intensity": null, "raman_active": true, "kinetic_energy": "O 95%", "motion": "turns PO₄ groups"}, {"frequency_cm-1": 299, "symmetry": "Bg", "relative_intensity": null, "raman_active": true, "kinetic_energy": "O 77%", "motion": "stretches Sb–O"}, {"frequency_cm-1": 307, "symmetry": "Au (∥ b)", "relative_intensity": 2, "raman_active": false, "kinetic_energy": "O 95%", "motion": "turns PO₄ groups"}, {"frequency_cm-1": 309, "symmetry": "Ag", "relative_intensity": null, "raman_active": true, "kinetic_energy": "O 84%"}, {"frequency_cm-1": 312, "symmetry": "Bu (⊥ b)", "relative_intensity": 10, "raman_active": false, "kinetic_energy": "O 63%, Sb 16%"}, {"frequency_cm-1": 333, "symmetry": "Bu (⊥ b)", "relative_intensity": 6, "raman_active": false, "kinetic_energy": "O 84%"}, {"frequency_cm-1": 335, "symmetry": "Au (∥ b)", "relative_intensity": 3, "raman_active": false, "kinetic_energy": "O 98%", "motion": "bends PO₄ groups"}, {"frequency_cm-1": 358, "symmetry": "Bu (⊥ b)", "relative_intensity": 25, "raman_active": false, "kinetic_energy": "O 48%, Fe 45%"}, {"frequency_cm-1": 361, "symmetry": "Ag", "relative_intensity": null, "raman_active": true, "kinetic_energy": "O 54%, Fe 28%"}, {"frequency_cm-1": 394, "symmetry": "Bg", "relative_intensity": null, "raman_active": true, "kinetic_energy": "O 99%", "motion": "bends PO₄ groups"}, {"frequency_cm-1": 402, "symmetry": "Bg", "relative_intensity": null, "raman_active": true, "kinetic_energy": "O 94%", "motion": "bends PO₄ groups"}, {"frequency_cm-1": 402, "symmetry": "Au (∥ b)", "relative_intensity": 0, "raman_active": false, "kinetic_energy": "O 98%", "motion": "bends PO₄ groups"}, {"frequency_cm-1": 474, "symmetry": "Ag", "relative_intensity": null, "raman_active": true, "kinetic_energy": "O 90%", "motion": "bends PO₄ groups"}, {"frequency_cm-1": 486, "symmetry": "Bu (⊥ b)", "relative_intensity": 5, "raman_active": false, "kinetic_energy": "O 94%", "motion": "bends PO₄ groups"}, {"frequency_cm-1": 503, "symmetry": "Au (∥ b)", "relative_intensity": 0, "raman_active": false, "kinetic_energy": "O 70%, P 27%", "motion": "bends PO₄ groups"}, {"frequency_cm-1": 505, "symmetry": "Bu (⊥ b)", "relative_intensity": 0, "raman_active": false, "kinetic_energy": "O 82%, P 16%", "motion": "bends PO₄ groups"}, {"frequency_cm-1": 510, "symmetry": "Ag", "relative_intensity": null, "raman_active": true, "kinetic_energy": "O 89%", "motion": "bends PO₄ groups"}, {"frequency_cm-1": 515, "symmetry": "Au (∥ b)", "relative_intensity": 14, "raman_active": false, "kinetic_energy": "O 63%, P 36%", "motion": "bends PO₄ groups"}, {"frequency_cm-1": 524, "symmetry": "Ag", "relative_intensity": null, "raman_active": true, "kinetic_energy": "O 77%, P 21%", "motion": "bends PO₄ groups"}, {"frequency_cm-1": 526, "symmetry": "Bg", "relative_intensity": null, "raman_active": true, "kinetic_energy": "O 71%, P 27%", "motion": "bends PO₄ groups"}, {"frequency_cm-1": 529, "symmetry": "Bu (⊥ b)", "relative_intensity": 4, "raman_active": false, "kinetic_energy": "O 84%, P 16%", "motion": "bends PO₄ groups"}, {"frequency_cm-1": 540, "symmetry": "Bg", "relative_intensity": null, "raman_active": true, "kinetic_energy": "O 75%, P 24%", "motion": "bends PO₄ groups"}, {"frequency_cm-1": 582, "symmetry": "Bu (⊥ b)", "relative_intensity": 1, "raman_active": false, "kinetic_energy": "O 63%, P 29%", "motion": "bends PO₄ groups"}, {"frequency_cm-1": 596, "symmetry": "Ag", "relative_intensity": null, "raman_active": true, "kinetic_energy": "O 64%, P 26%", "motion": "bends PO₄ groups"}, {"frequency_cm-1": 615, "symmetry": "Ag", "relative_intensity": null, "raman_active": true, "kinetic_energy": "O 68%, P 29%", "motion": "bends PO₄ groups"}, {"frequency_cm-1": 618, "symmetry": "Bu (⊥ b)", "relative_intensity": 9, "raman_active": false, "kinetic_energy": "O 66%, P 29%", "motion": "bends PO₄ groups"}, {"frequency_cm-1": 686, "symmetry": "Bu (⊥ b)", "relative_intensity": 15, "raman_active": false, "kinetic_energy": "O 74%, P 24%", "motion": "bends PO₄ groups"}, {"frequency_cm-1": 696, "symmetry": "Ag", "relative_intensity": null, "raman_active": true, "kinetic_energy": "O 75%, P 22%", "motion": "bends PO₄ groups"}, {"frequency_cm-1": 958, "symmetry": "Au (∥ b)", "relative_intensity": 71, "raman_active": false, "kinetic_energy": "O 62%, P 38%", "motion": "stretches P–O antisymmetrically"}, {"frequency_cm-1": 959, "symmetry": "Bu (⊥ b)", "relative_intensity": 8, "raman_active": false, "kinetic_energy": "O 94%", "motion": "stretches P–O"}, {"frequency_cm-1": 959, "symmetry": "Ag", "relative_intensity": null, "raman_active": true, "kinetic_energy": "O 79%, P 20%", "motion": "stretches P–O"}, {"frequency_cm-1": 959, "symmetry": "Bg", "relative_intensity": null, "raman_active": true, "kinetic_energy": "O 62%, P 38%", "motion": "stretches P–O antisymmetrically"}, {"frequency_cm-1": 967, "symmetry": "Bu (⊥ b)", "relative_intensity": 36, "raman_active": false, "kinetic_energy": "O 69%, P 31%", "motion": "stretches P–O antisymmetrically"}, {"frequency_cm-1": 974, "symmetry": "Au (∥ b)", "relative_intensity": 8, "raman_active": false, "kinetic_energy": "O 58%, P 41%", "motion": "stretches P–O antisymmetrically"}, {"frequency_cm-1": 977, "symmetry": "Ag", "relative_intensity": null, "raman_active": true, "kinetic_energy": "O 73%, P 27%", "motion": "stretches P–O antisymmetrically"}, {"frequency_cm-1": 980, "symmetry": "Bg", "relative_intensity": null, "raman_active": true, "kinetic_energy": "O 56%, P 43%", "motion": "stretches P–O antisymmetrically"}, {"frequency_cm-1": 990, "symmetry": "Bu (⊥ b)", "relative_intensity": 6, "raman_active": false, "kinetic_energy": "O 93%", "motion": "stretches P–O"}, {"frequency_cm-1": 997, "symmetry": "Ag", "relative_intensity": null, "raman_active": true, "kinetic_energy": "O 96%", "motion": "stretches P–O"}, {"frequency_cm-1": 1049, "symmetry": "Ag", "relative_intensity": null, "raman_active": true, "kinetic_energy": "O 71%, P 29%", "motion": "stretches P–O antisymmetrically"}, {"frequency_cm-1": 1070, "symmetry": "Bu (⊥ b)", "relative_intensity": 100, "raman_active": false, "kinetic_energy": "O 63%, P 37%", "motion": "stretches P–O antisymmetrically"}, {"frequency_cm-1": 1071, "symmetry": "Ag", "relative_intensity": null, "raman_active": true, "kinetic_energy": "O 63%, P 37%", "motion": "stretches P–O antisymmetrically"}, {"frequency_cm-1": 1098, "symmetry": "Bu (⊥ b)", "relative_intensity": 32, "raman_active": false, "kinetic_energy": "O 65%, P 35%", "motion": "stretches P–O antisymmetrically"}, {"frequency_cm-1": 1102, "symmetry": "Ag", "relative_intensity": null, "raman_active": true, "kinetic_energy": "O 60%, P 40%", "motion": "stretches P–O antisymmetrically"}, {"frequency_cm-1": 1203, "symmetry": "Bu (⊥ b)", "relative_intensity": 0, "raman_active": false, "kinetic_energy": "O 60%, P 40%", "motion": "stretches P–O antisymmetrically"}]}, "structure": {"cell": {"a": 4.86, "b": 6.319, "c": 9.874, "beta": 99.29}, "sites": [["Fe", "2e", 0.1522, 0.25, 0.2087], ["Sb", "2e", 0.2713, 0.25, 0.6723], ["P", "2e", 0.7583, 0.25, 0.3966], ["P", "2e", 0.854, 0.25, 0.8918], ["O", "2e", 0.1538, 0.25, 0.8553], ["O", "2e", 0.442, 0.25, 0.3724], ["O", "2e", 0.8603, 0.25, 0.5501], ["O", "2e", 0.8852, 0.25, 0.0479], ["O", "4f", 0.1166, 0.5678, 0.6798], ["O", "4f", 0.3025, 0.55, 0.1694]], "relaxed_in": "r²SCAN+U+rVV10 (U = 2.5 eV on Fe)", "starting_structure": "a calculated one from the Materials Project"}, "ground_state": {"method": "r²SCAN+U+rVV10", "program": "dft", "energy_above_hull_meV_per_atom": 44, "magnetic_order": "antiferromagnetic"}, "notes_on_the_results": {"notes": ["The Born charges, as means over directions and each element's atoms, are 3.89 for Fe, 4.35 for Sb, 4.03 for P and −2.04 for O. A line's dipole needn't follow from the mean Born charges, since their principal values run from 2.98 to 4.44 for Fe, from 3.07 to 5.09 for Sb, from 3.32 to 4.96 for P and from −4.09 to −0.99 for O.", "The lowest vibration at Γ, at 20 cm⁻¹, is too near zero to tell whether the crystal would distort.", "The remaining notes are on the crystal's structure and ground state.", "The crystal's relaxation moved far from the starting structure.", "The crystal's strongest bonds, judged by their lengths, formed layers before its relaxation, and now form a three-dimensional network."]}, "run_times": {"this_property": ["r²SCAN+U+rVV10 finite-difference Γ-point phonons with their ground state (48 atoms, 36 k-points, spin-polarised): 69 min on 16 vCPUs (Intel Xeon).", "r²SCAN+U+rVV10 single point with Berry-phase polarisation, 73 runs (48 atoms, 54 k-points, spin-polarised): 30 s to 3.9 min each on 16 vCPUs (Intel Xeon), summing to 2.1 h.", "HSE06 single point (48 atoms, 8 k-points, spin-polarised): 2.1 min on 16 vCPUs (Intel Xeon).", "HSE06 DFPT permittivity and Born charges with their ground state (48 atoms, 8 k-points, further k-points of its own for the field's response, spin-polarised): 22 min on 32 vCPUs (Intel Xeon).", "Together these used 64 vCPU-hours."]}}